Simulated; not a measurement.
{"formula": "BaLa4Mg5", "space_group": "P4/mmm", "property": "Bader charges", "method": {"name": "r²SCAN, with Bader's analysis of the density", "program": "our DFT code", "known_error": "In our tests on over 100 crystals, our DFT code's and VASP's mean charges of an element differed by 0.01 e in the median, and by about 0.3 e at most, in perchlorates, where our DFT code's match a calculation with all the electrons."}, "notes": ["Sites are numbered by element in the order of the structure's list, and are given only where an element's atoms differ by 0.05 e or more.", "A Bader charge is not an oxidation state: in a salt it's usually smaller, and in an alloy it also counts how the atoms share the space.", "Our own script averages the atoms' charges, and gives any maximum of the density on a bond between two like atoms of a non-metal or metalloid to those atoms.", "Electrons between the atoms, as in an electride, count as an atom's unless the density has a maximum there."], "caution": "The crystal's structure or ground state is in some doubt; see the notes after the results.", "values": {"mean_charges_e": {"Ba": 0.86, "La": 0.64, "Mg": -0.68}, "charges_of_unlike_sites_e": {"Mg1": -0.66, "Mg2": -0.77, "Mg3": -0.61}, "mean_basin_volumes_Å3": {"Ba": 35.2, "La": 33.4, "Mg": 33.0}}, "structure": {"cell": {"a": 4.031, "c": 20.526}, "sites": [["Ba", "1a", 0, 0, 0], ["La", "2g", 0, 0, 0.215], ["La", "2g", 0, 0, 0.4043], ["Mg", "1d", 0.5, 0.5, 0.5], ["Mg", "2h", 0.5, 0.5, 0.1204], ["Mg", "2h", 0.5, 0.5, 0.309]], "relaxed_in": "r²SCAN", "starting_structure": "a calculated one from the Alexandria database"}, "ground_state": {"method": "r²SCAN", "program": "our DFT code", "energy_above_hull_meV_per_atom": 16, "magnetic_order": "ferrimagnetic", "kind_of_order_is_decided_in_this_method": false}, "notes_on_the_results": {"notes": ["The remaining notes are on the crystal's structure and ground state.", "The magnetic order is undecided, since the lowest states are too close to rank with confidence. DFT often gives a metal weak moments that the real one lacks, so this one's may not be real."]}, "run_times": {"this_property": ["Our DFT code, r²SCAN single point with Bader charges (10 atoms, 288 k-points, spin-polarised): 50 s on 16 vCPUs (AMD EPYC)."]}}